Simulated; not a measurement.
{"formula": "NiCuSi", "space_group": "P6_3/mmc", "property": "optical response and colour of a metal", "method": {"name": "r²SCAN", "program": "dft", "known_error": "In our tests on 21 metals, its reflectance near 633 nm missed the measured one by 4 percentage points in the median, but by 19 to 28 in copper, TiN and AuAl₂, and in an earlier test by 38 in VN."}, "notes": ["The spectrum is that of independent particles, without local fields or spin–orbit coupling. The free electrons' damping isn't calculated, but taken as 0.1 eV. The transitions between bands are smeared by 0.1 eV, and their lifetimes, which would smooth peaks and dips, are left out.", "A reflectance is a flat surface's at normal incidence, and the colour is that of its mirror reflection in daylight. They and ε are means over polarisations. The film is free-standing and has that mean ε, and the sunlight is AM1.5G. The sphere is far smaller than the wavelength, and a value for a range is a mean over photon energy. The dip is the lowest clear local minimum from 390 to 750 nm, and its place is only rough.", "r²SCAN puts the filled d bands of Cu too high, so any transitions from them begin too low, in a true metal by some tenths of an eV.", "The lowest plasmon is taken as the first energy at which ε₁ rises through zero with an ε₂ under 2, or under 5 if that zero is sharp. The strongest peak of energy loss can lie far higher. Over 8 eV ε₁ often grazes zero, so the plasmon can be many eV wide, and another zero could have counted. Its energy hasn't been tested against measurement."], "values": {"unscreened_plasma_energy_of_free_electrons_eV": 6.75, "least_unscreened_plasma_energy_over_polarisations_eV": 5.95, "polarisation_of_plasmon_and_onset": "across c", "lowest_plasmon_eV": 19.02, "interband_onset_eV": null, "reflectance_percent": {"450 nm": 50, "550 nm": 53, "633 nm": 48, "650 nm": 47}, "permittivity_at_633_nm": {"ε1": 0.41, "ε2": 15}, "dip_in_reflectance": {"wavelength_nm": 650, "reflectance_percent": 47}, "interband_ε2": {"0.5 eV": 10, "0.75 eV": 10, "1 eV": 14, "1.25 eV": 14, "1.5 eV": 14, "2 eV": 15, "3 eV": 11, "5 eV": 8.5}, "colour_CIELAB": {"L*": 77, "a*": -4, "b*": 2, "C*": 5}, "sunlight_absorbed_by_an_opaque_piece_percent": 39, "daylight_through_a_10_nm_film_percent": 26, "width_of_hyperbolic_range_eV": 0.0, "absorption_of_a_small_sphere_in_water_um2_per_um3": {"400 to 700 nm": 18, "700 to 1350 nm": 7.6}, "mean_interband_ε2_from_800_to_2500_nm": 12}, "structure": {"cell": {"a": 3.965, "c": 4.931}, "sites": [["Ni", "2c", "1/3", "2/3", 0.25], ["Cu", "2a", 0, 0, 0], ["Si", "2d", "1/3", "2/3", 0.75]], "relaxed_in": "r²SCAN", "starting_structure": "a calculated one from the Alexandria database"}, "ground_state": {"method": "r²SCAN", "program": "dft", "energy_above_hull_meV_per_atom": 51, "magnetic_order": "none"}, "notes_on_the_results": {"notes": ["The free electrons' plasma energy is 6.75 eV (7.1 across c and 5.9 along c). The plasmon is given for light polarised across c, where the crystal conducts best. That polarisation's ε₁ first rises through zero at 1.80 eV, but with an ε₂ of 9.8 that is too damped to count as a plasmon. The lowest zero that is sharp, or has little loss, is the plasmon at 19.02 eV.", "Up to 8 eV, the mean ε₂ of the transitions between bands has local peaks of 17 at 2.2 eV and 10 at 5.4 eV. For light polarised across c, the ε₂ of the transitions between bands is already over 1 at 0.3 eV, the lowest energy that is looked at, so no onset is given. A clear window, in which it stays under 1 just above the plasmon, is looked for only where the plasmon lies under 5 eV.", "At 633 nm, by axis, ε is 3.4 + 12i across c and −5.7 + 22i along c. Depending on the polarisation, it reflects 41% across c and 61% along c, a contrast of 19 points by the unrounded values.", "Between 0.5 and 5 eV, a small sphere of it in water absorbs with its most prominent peak at 1.69 eV, where its cross-section for each volume is 15 μm² per μm³ and ε is −3.0 + 9.2i for the polarisation that absorbs most. By 5 eV that cross-section has risen further, to 42. The sphere's plasmon needs ε₁ near −3.5 and a small ε₂.", "From 5.79 eV to 6.70 eV, ε₁ is negative for one polarisation and positive for another, and that is the widest of several such stretches. But to count as hyperbolic it has to be larger in size than ε₂ in both, and no such range is 0.05 eV wide. Within that stretch it comes nearest at 6.09 eV, where ε is 1.2 + 8.0i across c and −1.6 + 11i along c."]}, "run_times": {"this_property": ["r²SCAN single point with independent-particle optics (6 atoms, 1,089 k-points, 75 bands, k·p interpolation between the k-points): 42 s on 4 vCPUs (AMD EPYC)."]}}